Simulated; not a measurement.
{"what": "The passage of one Sc atom through monolayer 1H-MoSe₂ with no defect.", "series": ["Metals through monolayer 1H-MoSe₂ with no defect (the metal changes)", "Sc through openings in monolayer 1H-MoSe₂ (the opening changes)", "Sc through sheets with no defect (the sheet changes)"], "method": "Plane-wave PAW DFT in our DFT code, with a smooth cutoff about 450 eV, Gaussian smearing of 0.01 eV, a dipole correction and a search for lower electronic states at each minimum and top. Structures, and every value that names no other method, are from r²SCAN+rVV10 on Γ alone, at its own lattice constant. The values of HSE06+rVV10, rev-vdW-DF2, RPBE are single points at those structures, and not their own minima or saddles. HSE06's rVV10 has our DFT code's own fitted damping. RPBE has no dispersion. Each value under energies includes the change that r²SCAN+rVV10 gave on a Γ-centred 3×3 k-mesh. The periodic cell is neutral, with one guest, and the sheet free-standing, with no substrate, metal film or field. Energies are static, with no zero-point or thermal terms, and with collinear spin and no spin–orbit coupling.", "search": "The learned potential PET-MAD-S 1.6 proposed the structures: it dropped the atom on up to ten spots of each face (or of one, where they're alike) and put it at 16 random places in the sheet, all within 2.5 Å of the cell's middle, and relaxed 13 ways through, of which 2 had their minima relaxed in DFT. The minima and tops given here were then relaxed in r²SCAN+rVV10, with every atom free and the cell fixed, the tops by a climbing elastic band. The atom was also dropped on any of the usual sites that those lacked in r²SCAN+rVV10 itself. The path is the lowest over all those hops, which may be joined through copies by symmetry. Hops that looked far lower than the highest weren't climbed. No path was tried on which the atom stays behind in place of one of the sheet's, so a lower route may exist. The landings and the path were chosen on the coarser k-mesh. In choosing the deepest minimum, one more within 0.15 eV of the lowest was also compared on the finer one.", "lab_check": "The barriers are unchecked, as we found no measured one for a metal's passage through a known opening. Against related measurements, mostly on supported sheets or bulk crystals, r²SCAN+rVV10 missed two of our marks. Taking a top under the free atom's energy plus 0.3 eV as passable, it gave 4 of 5 reported outcomes (3 of them inferred with DFT's help), but not the only one that was blocked, Au at bilayer silica. For K on graphene it gave a binding 46% (0.46 eV) stronger, and a height just over 7% lower, than those on graphite, against marks of 25% and 7%. It met our marks on 6 bond lengths in graphene's holes (1.2% off on average; 4 are EXAFS fits of N-doped carbon powders) and on adatoms' sites and magnetism (5 of 6 right, but not Co's site).", "known_errors": "The search can miss a lower path or minimum. A second one, with other random starts and twice the effort, moved 5 of 58 random cases' barriers by over 0.1 eV: one down by 0.4 eV (53%), and four up by 8 to 14%. Another learned potential led DFT to a barrier over 0.1 eV lower in 2 of 27 (by 4 to 5%), and to such a deeper minimum in 1 of 28 (by 7% of its binding). Cells about twice as large moved 10 barriers by 0.05 eV on average (1.5% of their mean, but 45% of the smallest), and their binding energies by up to 7%, though the cases that depend most on the k-mesh weren't among them. In 4 cases VASP, on the same structures, differed by up to 0.02 eV in the barrier (at most 8%) and up to 0.13 eV in the binding energy (29% of that one).", "definitions": "A minimum counts if the guest has pulled none of the sheet's atoms from its place, or else only where no other was found. A landing is the lowest such one that an atom dropped from that side relaxed into, which can lie within the sheet, or at which the proposed paths stopped at over 2.2 Å from the middle on that side, if the way from there has the same top. A barrier is the path's top over that landing, so it leaves out the energy to get away again afterwards. The binding energy is the free atom's and the empty sheet's, less that of the deepest minimum that counts, which needn't lie on the path. A height is over the sheet's middle plane, as that lies about the atom. The solid metal is hcp Sc.", "empty_sheet": {"cell": "Mo27Se54", "unstrained_lattice_constant_A": 3.304, "faces_are_alike": true, "widest_straight_channel_radius_to_the_nuclei_A": 1.91, "cell_moment_muB": {"r²SCAN+rVV10": 0.0, "HSE06+rVV10": 0.0, "rev-vdW-DF2": 0.0, "RPBE": 0.0}, "highest_filled_and_lowest_empty_level_from_the_upper_vacuum_eV": {"r²SCAN+rVV10": [-5.58, -4.01], "HSE06+rVV10": [-5.81, -3.87]}}, "free_atom_moment_muB": {"r²SCAN+rVV10": 1.0, "HSE06+rVV10": 1.0, "rev-vdW-DF2": 1.0, "RPBE": 1.0}, "outcome": "A trap lies on the path, out of which the atom has to climb about 1.8 eV in r²SCAN+rVV10, more than the barrier from above. In r²SCAN+rVV10 the cell's moment is 3 μB at the upper landing and 1 at the top, so the barrier assumes that the spin changes freely on the way.", "energies": {"barrier_from_above_eV": {"r²SCAN+rVV10": 1.16, "HSE06+rVV10": 0.78, "rev-vdW-DF2": 1.16, "RPBE": 1.27}, "binding_energy_eV": {"r²SCAN+rVV10": 2.0, "HSE06+rVV10": 1.61, "rev-vdW-DF2": 1.89, "RPBE": 1.3}, "top_over_the_free_atom_eV": {"r²SCAN+rVV10": -0.85, "HSE06+rVV10": -0.83, "rev-vdW-DF2": -0.72, "RPBE": -0.03}, "deepest_minimum_over_the_solid_metal_eV": {"r²SCAN+rVV10": 2.19}, "top_over_the_solid_metal_eV": {"r²SCAN+rVV10": 3.35}}, "agreement": {"barrier_from_above": "The 4 functionals span 0.49 eV (42% of r²SCAN+rVV10's value), and agree on the sign.", "binding_energy": "The 4 functionals span 0.70 eV (35% of r²SCAN+rVV10's value), and agree on the sign.", "top_over_the_free_atom": "The 4 functionals span 0.82 eV (96% of r²SCAN+rVV10's value), and agree on the sign."}, "landing_from_above": {"height_A": 3.43, "nearest_neighbours_A": {"Se": [2.63, 2.63, 2.63], "Mo": [3.43]}, "guest_hirshfeld_moment_muB": 1.43, "guest_bader_charge_e": 1.07, "largest_move_of_a_sheet_atom_A": 0.06, "cell_moment_muB": {"r²SCAN+rVV10": 3.0, "HSE06+rVV10": 3.0, "rev-vdW-DF2": 3.0, "RPBE": 3.0}, "highest_filled_and_lowest_empty_level_from_the_upper_vacuum_eV": {"r²SCAN+rVV10": [-3.84, -3.63], "HSE06+rVV10": [-3.86, -3.43]}}, "top_of_the_path": {"height_A": 1.46, "nearest_neighbours_A": {"Se": [2.39, 2.52, 2.76, 2.79, 2.9], "Mo": [2.58, 2.91, 3.42, 3.42]}, "guest_hirshfeld_moment_muB": 0.0, "guest_bader_charge_e": 1.54, "sheet_bonds_opened": ["Mo–Se from 2.53 to 4.69 Å"], "largest_move_of_a_sheet_atom_A": 1.35, "cell_moment_muB": {"r²SCAN+rVV10": 1.0, "HSE06+rVV10": 1.0, "rev-vdW-DF2": 1.0, "RPBE": 1.0}, "highest_filled_and_lowest_empty_level_from_the_upper_vacuum_eV": {"r²SCAN+rVV10": [-4.8, -4.47], "HSE06+rVV10": [-5.13, -4.35]}, "energy_of_bending_the_sheet_alone_eV": 6.03}, "lower_minimum_with_an_atom_of_the_sheet_out_of_its_place": {"under_the_deepest_that_counts_eV": 0.71, "height_A": 2.5, "from_the_axis_A": 1.45, "nearest_neighbours_A": {"Se": [2.32, 2.91, 2.91], "Mo": [3.04, 3.04, 3.36]}, "sheet_bonds_opened": ["Mo–Se from 2.53 to 4.83 Å", "Mo–Se from 2.53 to 5.12 Å", "Mo–Se from 2.53 to 5.12 Å"]}, "path": {"about": "From above to below, in r²SCAN+rVV10, without the finer mesh. Energies count from the landing from above, and the images' include the smearing's entropy.", "steps": [{"minimum_eV": 0.0, "height_A": 3.43, "nearest_neighbours_A": {"Se": [2.63, 2.63, 2.63], "Mo": [3.43]}}, {"hop": "climbed", "top_eV": 0.36, "images_height_A": [3.43, 3.26, 3.29, 2.98, 2.88], "images_eV": [0.0, 0.15, 0.36, 0.13, 0.03], "images_cell_moment_muB": [3.0, 3.0, 3.0, 3.0, 1.0]}, {"minimum_eV": 0.03, "height_A": 2.88, "nearest_neighbours_A": {"Se": [2.41, 2.42, 2.42], "Mo": [3.42, 3.42]}}, {"hop": "climbed", "top_eV": 1.1, "images_height_A": [2.88, 2.62, 2.38, 2.54, 2.35, 1.46, 1.4], "images_eV": [0.03, 0.19, -0.44, 0.32, 0.55, 1.1, 0.78], "images_cell_moment_muB": [1.0, 1.0, 1.0, 1.0, 1.0, 1.0, 1.0], "its_dips_relaxed": [{"minimum_eV": -0.71, "height_A": 2.5, "nearest_neighbours_A": {"Se": [2.32, 2.91, 2.91], "Mo": [3.04, 3.04, 3.36]}}]}, {"minimum_eV": 0.78, "height_A": 1.4, "nearest_neighbours_A": {"Se": [2.38, 2.55, 2.55, 2.65], "Mo": [2.65, 3.14, 3.14]}}, {"hop": "climbed", "top_eV": 0.97, "images_height_A": [1.4, 0.99, 0.58, 0.23, 0.0], "images_eV": [0.78, 0.97, 0.82, 0.56, 0.47], "images_cell_moment_muB": [1.0, 1.0, 1.0, 1.0, 1.0]}, {"minimum_eV": 0.47, "height_A": 0.0, "nearest_neighbours_A": {"Mo": [2.45, 2.92, 2.92, 3.43], "Se": [2.46, 2.46, 2.94, 2.94, 2.95, 2.95]}}, {"hop": "a copy of another by symmetry", "top_eV": 0.97, "images_height_A": [-0.0, -0.23, -0.58, -0.99, -1.4], "images_eV": [0.47, 0.56, 0.82, 0.97, 0.78], "images_cell_moment_muB": [1.0, 1.0, 1.0, 1.0, 1.0]}, {"minimum_eV": 0.78, "height_A": -1.4, "nearest_neighbours_A": {"Se": [2.38, 2.55, 2.55, 2.65], "Mo": [2.65, 3.14, 3.14]}}, {"hop": "a copy of another by symmetry", "top_eV": 1.1, "images_height_A": [-1.4, -1.46, -2.35, -2.54, -2.38, -2.62, -2.88], "images_eV": [0.78, 1.1, 0.55, 0.32, -0.44, 0.19, 0.03], "images_cell_moment_muB": [1.0, 1.0, 1.0, 1.0, 1.0, 1.0, 1.0], "its_dips_relaxed": [{"minimum_eV": -0.71, "height_A": -2.5, "nearest_neighbours_A": {"Se": [2.32, 2.91, 2.91], "Mo": [3.04, 3.04, 3.36]}}]}, {"minimum_eV": 0.03, "height_A": -2.88, "nearest_neighbours_A": {"Se": [2.41, 2.42, 2.42], "Mo": [3.42, 3.42]}}, {"hop": "a copy of another by symmetry", "top_eV": 0.36, "images_height_A": [-2.88, -2.98, -3.29, -3.26, -3.43], "images_eV": [0.03, 0.13, 0.36, 0.15, 0.0], "images_cell_moment_muB": [1.0, 3.0, 3.0, 3.0, 3.0]}, {"minimum_eV": 0.0, "height_A": -3.43, "nearest_neighbours_A": {"Se": [2.63, 2.63, 2.63], "Mo": [3.43]}}], "higher_paths_tops_eV": [1.8]}, "structures": {"about": "Cartesian positions in Å, from r²SCAN+rVV10, of the guest and of 24 of the sheet's atoms about its way.", "cell": [[14.866, 8.583, 0.0], [-14.866, 8.583, 0.0], [0.0, 0.0, 17.0]], "empty": ["Mo 4.96 -0.95 0.00", "Mo 3.30 1.91 0.00", "Mo 0.00 1.91 0.00", "Se 1.65 0.95 1.66", "Se 1.65 0.95 -1.66", "Se 0.00 3.81 1.66", "Se 0.00 3.81 -1.66", "Se -1.65 -4.77 1.66", "Se -1.65 -4.77 -1.66", "Mo 0.00 -3.81 0.00", "Se 1.65 -4.77 1.66", "Se 1.65 -4.77 -1.66", "Mo -1.65 -0.95 0.00", "Se 0.00 -1.91 1.66", "Se 0.00 -1.91 -1.66", "Mo 3.30 -3.81 0.00", "Mo 1.65 -0.95 0.00", "Se 3.30 -1.91 1.66", "Se 3.30 -1.91 -1.66", "Se -3.30 -1.91 1.66", "Se -3.30 -1.91 -1.66", "Mo -3.30 1.91 0.00", "Se -1.65 0.95 1.66", "Se -1.65 0.95 -1.66"], "landing_from_above": ["Sc 1.65 -0.96 3.47", "Mo 4.97 -0.93 0.01", "Mo 3.33 1.91 0.01", "Mo -0.03 1.91 0.01", "Se 1.65 0.99 1.70", "Se 1.65 0.94 -1.62", "Se -0.01 3.83 1.66", "Se 0.00 3.81 -1.66", "Se -1.66 -4.78 1.66", "Se -1.65 -4.77 -1.66", "Mo 0.01 -3.84 0.00", "Se 1.65 -4.79 1.68", "Se 1.65 -4.77 -1.66", "Mo -1.67 -0.93 0.01", "Se -0.04 -1.93 1.70", "Se 0.01 -1.90 -1.62", "Mo 3.29 -3.84 0.01", "Mo 1.65 -0.95 0.04", "Se 3.34 -1.93 1.70", "Se 3.30 -1.90 -1.62", "Se -3.32 -1.91 1.66", "Se -3.30 -1.91 -1.66", "Mo -3.31 1.91 0.00", "Se -1.67 0.96 1.68", "Se -1.66 0.96 -1.66"], "top_of_the_path": ["Sc 0.71 -0.91 1.67", "Mo 5.05 -1.04 -0.12", "Mo 3.38 2.13 -0.20", "Mo 0.09 2.01 -0.01", "Se 1.87 1.33 1.59", "Se 1.68 1.27 -1.90", "Se 0.05 3.92 1.61", "Se -0.03 3.86 -1.70", "Se -1.87 -5.05 1.76", "Se -1.64 -4.73 -1.50", "Mo -0.09 -3.97 0.36", "Se 1.71 -4.84 1.81", "Se 1.53 -4.70 -1.50", "Mo -1.89 -1.12 0.37", "Se -0.79 -2.55 2.55", "Se 0.13 -1.81 -0.88", "Mo 3.28 -3.81 0.06", "Mo 2.29 -0.51 -0.33", "Se 3.34 -1.83 1.65", "Se 3.43 -2.05 -1.85", "Se -3.64 -2.03 1.85", "Se -3.30 -1.95 -1.52", "Mo -3.26 1.86 0.11", "Se -1.50 0.96 1.80", "Se -1.61 0.76 -1.44"]}, "run_times": ["relaxation with r²SCAN+rVV10 in our DFT code (3 atoms): 7 s on 8 vCPUs (AMD EPYC).", "starting structures, relaxed by the learned potential PET-MAD-S 1.6 (81 atoms): 41 s on 4 vCPUs (AMD EPYC).", "r²SCAN+rVV10 relaxations in our DFT code, with searches for lower electronic states, 12 runs (81 to 82 atoms): 140 to 1,761 s each on 16 vCPUs (AMD EPYC, Intel Xeon, Intel Xeon 6975P-C, Intel Xeon Platinum 8488C).", "a search for resting places and paths, by the learned potential PET-MAD-S 1.6 (82 atoms): 1,101 s on 8 vCPUs (Intel Xeon).", "r²SCAN+rVV10 climbing elastic band in our DFT code, with a search for lower electronic states at its top, 6 runs (82 atoms): 1,410 to 4,194 s each on 16 vCPUs (AMD EPYC, Intel Xeon).", "single points in our DFT code, with searches for lower electronic states, by r²SCAN+rVV10, rev-vdW-DF2, RPBE, 5 runs (1 to 82 atoms): 42 to 1,974 s each on 16 vCPUs (AMD EPYC, Intel Xeon, Intel Xeon 6975P-C).", "HSE06+rVV10 single point in our DFT code, started from r²SCAN+rVV10's, with searches for lower electronic states, 2 runs (82 atoms): 1,635 to 3,197 s each on 16 vCPUs (AMD EPYC, Intel Xeon).", "single points in our DFT code, with searches for lower electronic states, by r²SCAN+rVV10 (81 atoms): 764 s on 16 vCPUs (Intel Xeon).", "HSE06+rVV10 single point in our DFT code, started from r²SCAN+rVV10's, with searches for lower electronic states (1 atoms): 17 s on one H200.", "HSE06+rVV10 single point in our DFT code, started from r²SCAN+rVV10's, with searches for lower electronic states (81 atoms): 45 s on one H100.", "r²SCAN+rVV10 relaxation of the solid metal in our DFT code (2 atoms): 19 s on 8 vCPUs (AMD EPYC)."]}